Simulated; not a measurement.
{"formula": "K4Pa3NpO12", "space_group": "Im-3m", "property": "magnetic ordering temperature, exchange couplings and magnons", "method": {"name": "r²SCAN fit to collinear orders' energies, with a classical Monte Carlo", "program": "The DFT code and UppASD 6.0.2", "known_error": "Our tests had too few crystals with such spins to give its error."}, "notes": ["These values belong to the calculated collinear order, which may well not be the real one, and another order would have others.", "The couplings are from the energies of collinear orders, with the relaxed crystal held. 4 runs were made, in cells of up to 40 atoms. The k-meshes have 18 to 27 points. The order's distortion, which is averaged out of the structure, is left out of these runs too. It lowers the calculated order, so the model can understate that order's stability and its ordering temperature.", "The Curie–Weiss temperature is much rougher than an ordering temperature, and can have the wrong sign where couplings compete.", "With the same couplings, quantum spins S would have mean-field and Curie–Weiss temperatures (S + 1)/S times as large as these classical ones.", "The remaining notes are on the crystal's structure and ground state.", "Few compounds of Pa have been made, so a missing competing phase is likelier than usual.", "A partly filled 5f shell has several states in r²SCAN, and a calculation can end in one that is up to 0.1 eV per atom above the lowest, with another gap and another ranking of the magnetic orders.", "The ground state's moments on neptunium are the spins alone, without the orbital moments that spin–orbit coupling brings. The real moments on neptunium, and their order, may be quite different, or they may vanish.", "r²SCAN puts the filled 5f levels of neptunium too high and the empty ones too low, so the real gap may be much wider than r²SCAN's, as it was by 1.5 to 2 eV in our tests of three dioxides.", "With spin–orbit coupling a gap in r²SCAN is usually too narrow, so it needn't be nearer the real one than the gap without.", "r²SCAN can choose the wrong magnetic order, or give one to a crystal that really has none."], "caution": "Some of these results are doubtful; see the notes after them.", "values": {"neel_temperature_K": null}, "structure": {"cell": {"a": 8.674}, "sites": [["K", "8c", 0.25, 0.25, 0.25], ["Pa", "6b", 0, 0.5, 0.5], ["Np", "2a", 0, 0, 0], ["O", "12d", 0.25, 0, 0.5], ["O", "12e", 0.248, 0, 0]], "relaxed_in": "r²SCAN", "starting_structure": "a calculated one from the Alexandria database"}, "ground_state": {"method": "r²SCAN", "program": "dft", "energy_above_hull_meV_per_atom": 11, "magnetic_order": "antiferromagnetic"}, "notes_on_the_results": {"notes": ["Because of the f moments of Np, none of the figures below is given as a value.", "They are fitted to E = −Σ J e·e over pairs of unit vectors, so a positive J favours parallel spins. There are 2 couplings, out to 8.7 Å, which take in those of longer bonds. They have as many terms as there are energies, so nothing tests the fit. The spins are Np 2.0 μB, by the orders' net moments. Spin–orbit coupling is left out, and the functional describes the f moments of Np badly, so what follows may be far from the truth.", "The chief couplings in meV, each with the first atom's number of such neighbours and how their spins lie: Np–Np +0.13 (8 at 7.51 Å, half opposed), −0.37 (6 at 8.67 Å, 67% opposed).", "All of one atom's couplings add up to: Np +0.74 meV. In such a sum each counts as positive where it favours this order. In the model, parallel spins lie 0.94 meV per spin above this order, with the structure held.", "Cooled in UppASD, the model ends in a spiral or canted state, 0.74 meV per spin below this order. That gain is 66.7% of the cooled state's energy. In that state the Np–Np pairs at 7.51 Å that are opposed in this order have a mean cosine of 0.00, and the Np–Np pairs at 8.67 Å that are parallel in this order have a mean cosine of −1.00.", "In a classical Monte Carlo (UppASD) the cooled state orders at 6.1 K, against 8.6 K in mean field. That state isn't the collinear order that was calculated. The order's stiffness depends on distant couplings, which stand in for all longer ones, so the Monte Carlo's figure is rough. The Curie–Weiss temperature is −4.4 K for these classical spins.", "The remaining notes are on the crystal's structure and ground state.", "The spins lie 7.5 Å or more apart and hardly couple, so they would be paramagnetic at all but the lowest temperatures.", "A distortion to a lower symmetry strains the crystal by up to 0.2% and shifts atoms by up to 0.02 Å, which is averaged out in the structure that is given.", "The ground state's band edges weren't searched for again with spin–orbit coupling, so its gap with that may be too wide."]}, "run_times": {"this_property": ["r²SCAN single point, 2 runs (40 atoms, 18 k-points, spin-polarised): 48 to 77 s each on 16 vCPUs (Intel Xeon).", "r²SCAN single point, 2 runs (40 atoms, 3×3×3 k-mesh, spin-polarised): 64 s to 1.8 min each on 4 vCPUs (Intel Xeon).", "UppASD, classical Heisenberg Monte Carlo temperature scan with the model's ground state (2 spins and 14 couplings per cell, supercells of some thousands of spins): 21 s on 16 vCPUs (Intel Xeon).", "Together these used 51 vCPU-minutes."]}}